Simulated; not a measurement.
{"material": "amorphous Zr₄₈Si₂₆Hf₁₇La₉ oxide", "family": "amorphous high-κ oxides", "design": {"base": "Zr", "second": "La", "second_percent": 9, "third": "Hf", "third_percent": 17, "fourth": "Si", "fourth_percent": 26, "nitrogen": 0}, "nominal_atomic_percent": {"Hf": 5.75, "La": 3.05, "O": 66.16, "Si": 8.8, "Zr": 16.24}, "method": "One cell of this glass, which learned potentials quenched from the melt and DFT then relaxed. One cell's values scatter about the glass's. Springs kept the hot anions from pairing. So fast a quench leaves more disorder than a real glass has, and the composition may really crystallise or unmix. VASP then calculated the cells in r²SCAN+rVV10 at one k-point, without spin. A learned potential proposes how the ions follow a strain or a field, and directions in which it slides are pinned. That can leave one cell's modulus a fifth too high. The moduli are Voigt's averages, an upper bound. Neighbours are counted within 1.32 times the cation's usual distance to its three nearest anions, and their means are over the cations. The mean bond length averages each kind of bond's median. The formation energy is from the elements' crystals and molecules, with no correction. The electrons' responses are plain r²SCAN's. The spectrum is of independent electrons on a finer mesh, with the empty bands raised by HSE06's shift. Tauc's line is fitted where α is 30,000 to 200,000 per cm, and no gap is given where it ends well below the cells' lowest transitions. The index is at 633 nm, from ε∞ in a finite field, with that spectrum's dispersion.", "check_against_measurements": {"summary": "Against measurements on dense films and bulk glasses of oxides and oxynitrides, this method's mean error, and its root-mean-square error in a change, were: density 1% low and 5% (45 cases); Young's modulus 18% low and 21% (29 cases); index 1% high and 3% (34 cases); dielectric constant κ 3% low and 37% (76 cases); Tauc gap 13% low and 23% (31 cases, and 1 with no value). Over amorphous materials of all sorts, they were 1% high and 2% for 50 bond lengths, and 1% high and 13% for 53 coordination numbers. No formation energy or thermal conductivity was compared.", "properties": {"density": {"bar": "met", "least_change_taken_as_resolved": "12%"}, "Young's modulus": {"bar": "missed, with an error in a change of 21% (23% among films), against a bar of 11% and 64% for predicting no change", "least_change_taken_as_resolved": "26%"}, "refractive index": {"bar": "missed, with an error in a change of 4.1% among films, against a bar of 3.5% and 19% for predicting no change", "least_change_taken_as_resolved": "7%"}, "dielectric constant κ": {"bar": "missed, with an error in a change of 37% (45% among films), against a bar of 15% and 90% for predicting no change", "least_change_taken_as_resolved": "57%"}, "Tauc gap": {"bar": "missed, with an error in a change of 23%, against a bar of 9% and 39% for predicting no change", "least_change_taken_as_resolved": "26%"}, "mean bond length": {"bar": "missed, with an error in a change of 2.7% among films, against a bar of 2% and 22% for predicting no change", "least_change_taken_as_resolved": "4%"}, "mean coordination number": {"bar": "missed, with an error in a change of 13% (15% among films), against a bar of 10% and 69% for predicting no change", "least_change_taken_as_resolved": "17%"}}}, "known_limit": "In the comparison with measurements, five of nine films with much La or Zr had a calculated κ of 1.6 to 1.8 times the measured one, though two of LaLuO₃ had a third too little. So a rise in κ that comes from adding either may not be real.", "atoms_in_the_cell": {"Hf": 6, "La": 4, "O": 68, "Si": 9, "Zr": 16}, "density_g_per_cm3": 5.73, "youngs_modulus_gpa": 122.286, "mean_coordination": 6.086, "mean_bond_length_angstrom": 2.101, "formation_energy_ev_per_atom": -3.499, "bulk_modulus_gpa": 101.95, "shear_modulus_gpa": 47.03, "failures": [], "structure_from_the_learned_potential": {"cubic_cell_side_angstrom": 10.904, "positions_angstrom": {"Hf": [[8.912, 10.438, 5.852], [2.719, 2.55, 2.847], [4.547, 8.516, 7.082], [10.203, 4.181, 2.074], [2.001, 5.694, 2.708], [7.407, 8.635, 8.597]], "La": [[6.405, 5.473, 7.224], [3.324, 3.45, 10.014], [10.269, 0.26, 2.221], [5.78, 1.206, 1.929]], "O": [[10.332, 8.804, 3.373], [5.978, 2.558, 4.106], [0.792, 10.395, 10.078], [6.218, 7.671, 6.216], [6.016, 6.629, 3.018], [4.021, 6.59, 7.431], [7.109, 3.8, 9.261], [2.32, 7.766, 2.866], [6.22, 3.896, 1.706], [3.611, 4.488, 3.084], [4.835, 7.642, 0.751], [0.134, 9.98, 6.011], [9.041, 4.647, 0.297], [1.005, 4.03, 10.353], [4.497, 9.089, 5.01], [0.637, 1.864, 9.149], [10.267, 2.348, 1.08], [4.548, 10.428, 0.439], [4.331, 0.52, 5.885], [4.621, 4.629, 5.569], [0.577, 2.39, 6.56], [0.402, 5.943, 1.107], [7.184, 6.76, 0.595], [9.858, 0.855, 4.561], [3.857, 2.299, 1.238], [0.54, 5.024, 7.133], [7.397, 10.199, 4.613], [3.001, 1.025, 9.639], [3.27, 3.575, 7.517], [6.403, 1.015, 10.208], [8.212, 1.2, 6.656], [7.824, 9.715, 10.182], [5.821, 7.437, 8.83], [5.957, 9.954, 7.905], [1.57, 10.081, 1.568], [9.569, 3.783, 5.681], [0.39, 8.53, 8.269], [0.01, 6.311, 9.708], [3.757, 9.05, 8.894], [2.269, 6.252, 4.893], [8.854, 3.301, 3.231], [2.818, 2.333, 4.895], [10.732, 7.2, 5.723], [4.005, 0.176, 3.145], [5.018, 5.191, 10.056], [5.477, 8.987, 2.549], [10.487, 8.584, 0.524], [8.343, 7.553, 4.512], [6.592, 3.137, 6.632], [8.782, 1.298, 9.674], [2.311, 8.509, 6.522], [7.759, 8.534, 2.237], [2.372, 5.832, 9.148], [5.137, 1.724, 8.167], [7.354, 4.838, 4.767], [2.186, 10.221, 4.649], [0.135, 5.288, 3.718], [9.206, 6.415, 2.418], [1.759, 10.857, 7.673], [1.335, 3.765, 2.175], [1.097, 1.389, 3.221], [2.358, 8.282, 0.035], [8.763, 8.952, 7.198], [8.039, 0.522, 1.299], [8.641, 7.118, 9.26], [2.729, 5.694, 0.605], [8.682, 5.991, 6.827], [9.535, 3.495, 8.202]], "Si": [[6.245, 7.661, 1.698], [1.532, 0.579, 9.167], [7.862, 0.349, 10.626], [1.052, 9.225, 0.269], [1.141, 9.425, 7.215], [3.79, 10.54, 4.666], [10.564, 3.634, 6.97], [9.024, 7.899, 3.058], [1.315, 5.638, 10.546]], "Zr": [[9.369, 5.734, 4.908], [9.482, 6.819, 0.245], [0.992, 1.04, 5.18], [2.683, 5.335, 6.695], [6.446, 8.483, 4.361], [10.194, 6.896, 7.815], [6.796, 4.812, 0.085], [7.161, 2.069, 8.31], [3.538, 9.197, 1.666], [4.703, 10.844, 9.373], [1.299, 8.129, 4.646], [3.949, 7.008, 9.869], [5.608, 4.638, 3.623], [4.507, 2.548, 6.238], [7.937, 2.738, 4.938], [10.176, 2.933, 10.062]]}}, "structure_relaxed_by_dft": {"cubic_cell_side_angstrom": 10.866, "positions_angstrom": {"Hf": [[8.884, 10.344, 5.828], [2.72, 2.525, 2.844], [4.523, 8.5, 7.047], [10.19, 4.171, 2.056], [2.019, 5.663, 2.713], [7.374, 8.582, 8.563]], "La": [[6.384, 5.44, 7.197], [3.237, 3.429, 9.994], [10.24, 0.259, 2.208], [5.771, 1.216, 1.898]], "O": [[10.306, 8.802, 3.386], [5.984, 2.512, 4.089], [0.747, 10.4, 10.022], [6.218, 7.662, 6.222], [5.999, 6.602, 3.004], [4.001, 6.577, 7.409], [7.13, 3.774, 9.257], [2.317, 7.749, 2.842], [6.193, 3.856, 1.691], [3.614, 4.444, 3.082], [4.799, 7.617, 0.742], [0.129, 9.918, 5.974], [9.013, 4.649, 0.309], [0.937, 4.064, 10.347], [4.468, 9.042, 4.969], [0.665, 1.941, 9.127], [10.218, 2.335, 1.071], [4.539, 10.394, 0.424], [4.288, 0.47, 5.928], [4.622, 4.597, 5.561], [0.6, 2.387, 6.56], [0.393, 5.967, 1.126], [7.161, 6.752, 0.591], [9.772, 0.872, 4.563], [3.828, 2.285, 1.206], [0.519, 5.012, 7.125], [7.345, 10.163, 4.606], [2.985, 1.013, 9.594], [3.253, 3.557, 7.491], [6.416, 0.991, 10.161], [8.212, 1.123, 6.669], [7.826, 9.634, 10.16], [5.778, 7.42, 8.817], [5.964, 9.922, 7.878], [1.577, 10.075, 1.53], [9.555, 3.752, 5.641], [0.42, 8.501, 8.262], [10.857, 6.346, 9.687], [3.721, 9.051, 8.835], [2.279, 6.229, 4.866], [8.832, 3.317, 3.221], [2.82, 2.3, 4.892], [10.703, 7.165, 5.697], [3.989, 0.207, 3.143], [4.987, 5.15, 9.994], [5.458, 8.977, 2.529], [10.421, 8.608, 0.544], [8.328, 7.561, 4.526], [6.617, 3.088, 6.597], [8.801, 1.249, 9.639], [2.318, 8.493, 6.487], [7.745, 8.515, 2.223], [2.336, 5.815, 9.1], [5.135, 1.739, 8.153], [7.336, 4.817, 4.748], [2.162, 10.187, 4.614], [0.163, 5.247, 3.711], [9.177, 6.393, 2.454], [1.714, 10.859, 7.614], [1.356, 3.75, 2.136], [1.065, 1.415, 3.23], [2.317, 8.254, 10.862], [8.783, 8.864, 7.191], [8.022, 0.508, 1.302], [8.574, 7.048, 9.224], [2.718, 5.694, 0.594], [8.652, 5.943, 6.791], [9.46, 3.435, 8.147]], "Si": [[6.214, 7.645, 1.682], [1.505, 0.619, 9.115], [7.865, 0.311, 10.588], [1.029, 9.219, 0.234], [1.145, 9.394, 7.189], [3.766, 10.504, 4.656], [10.522, 3.618, 6.948], [8.999, 7.893, 3.065], [1.291, 5.665, 10.517]], "Zr": [[9.327, 5.697, 4.863], [9.434, 6.83, 0.254], [0.979, 1.04, 5.181], [2.658, 5.318, 6.678], [6.413, 8.44, 4.343], [10.13, 6.901, 7.778], [6.756, 4.799, 0.078], [7.186, 2.048, 8.284], [3.514, 9.169, 1.65], [4.693, 10.818, 9.328], [1.286, 8.11, 4.616], [3.92, 6.975, 9.81], [5.616, 4.599, 3.623], [4.504, 2.517, 6.241], [7.957, 2.655, 4.917], [10.096, 2.958, 10.034]]}}, "run_times": ["melt and quench on the learned potential PET-MAD-S 1.6 (with VASP's single points, to correct its pressure), 6 runs (98 to 103 atoms): 6,581 to 9,302 s each on 4 vCPUs (AMD EPYC).", "r²SCAN+rVV10 relaxation in VASP, 6 runs (98 to 103 atoms): 290 to 2,246 s each on 16 vCPUs (AMD EPYC, Intel Xeon).", "r²SCAN response to a field in VASP, 4 runs (98 to 101 atoms): 1,763 to 2,628 s each on 16 vCPUs (AMD EPYC).", "r²SCAN+rVV10 force constants in VASP, 4 runs (98 to 101 atoms): 487 to 1,350 s each on 16 vCPUs (AMD EPYC, Intel Xeon).", "r²SCAN+rVV10 elastic constants in VASP, 6 runs (98 to 103 atoms): 838 to 2,016 s each on 16 vCPUs (AMD EPYC, Intel Xeon).", "HSE06 levels in VASP, 4 runs (98 to 101 atoms): 225 to 416 s each on 16 vCPUs (AMD EPYC).", "r²SCAN optical spectrum in VASP, 4 runs (98 to 101 atoms): 679 to 1,028 s each on 16 vCPUs (AMD EPYC)."]}